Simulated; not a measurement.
{"formula": "NiRu3Sb12", "space_group": "R-3", "property": "band gap", "method": {"name": "HSE06, without phonons or spin–orbit coupling", "program": "dft", "known_error": "In our tests HSE06 closed several narrow gaps, of up to 0.3 eV, and an optical one of 0.75 eV. A zero can also be false where the real crystal has a lower symmetry."}, "values": {"band_gap_eV": 0.0, "band_gap_with_spin_orbit_eV": null}, "structure": {"cell": {"a": 13.046, "c": 8.026}, "sites": [["Ni", "3a", 0, 0, 0], ["Ru", "9e", 0.5, 0, 0], ["Sb", "18f", 0.0093, 0.1728, 0.8316], ["Sb", "18f", 0.0552, 0.6055, 0.289]], "relaxed_in": "r²SCAN+rVV10", "starting_structure": "a calculated one, made by putting other elements into a structure from the Materials Project or the Crystallography Open Database and relaxing it with the learned potential PET-OMat"}, "ground_state": {"method": "r²SCAN+rVV10", "program": "dft", "energy_above_hull_meV_per_atom": 37, "band_gap_eV": 0.0, "band_gap_with_spin_orbit_eV": 0.0, "magnetic_order": "none"}, "notes_on_the_results": {"notes": ["HSE06 with spin–orbit coupling wasn't run, since so plain a metal would have no gap with it either."]}, "run_times": {"this_property": ["HSE06 single point with band energies (16 atoms, 32 k-points, bands at 9 k-points): 2.0 min on 16 vCPUs (Intel Xeon)."]}}